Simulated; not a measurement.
{"material": "amorphous N₄₂W₄₁Si₁₇", "nominal_atomic_percent": {"N": 42.0, "Si": 17.0, "W": 41.0}, "how_its_cells_were_made": "The learned potential PET-MAD-S 1.6 cooled 6 melts of about 100 atoms (starting temperature 3200 to 3700 K) at 71 to 81 K/ps, with its pressure corrected to DFT's, to 45% of their starting temperature, and then to 300 K in a few ps. VASP, in r²SCAN at one k-point, without spin, then relaxed each glass's atoms and volume at 0 K. Springs keep nitrogen atoms from pairing while a cell is hot, so a real melt might lose that nitrogen as gas. So fast a quench leaves more disorder than a real glass has, and the composition may really crystallise or unmix. A quench can leave far fewer Si–N bonds than a sputtered film has.", "cell": "Number 3 of 6. One cell's values scatter about the glass's.", "atoms_in_the_cell": {"N": 42, "Si": 17, "W": 41}, "structure": {"method": "A learned potential's quench, relaxed in r²SCAN by VASP.", "cubic_cell_side_angstrom": 10.779, "positions_angstrom": {"N": [[0.39, 0.8, 7.4], [10.35, 1.94, 10.14], [5.34, 8.24, 1.8], [4.67, 4.13, 7.95], [0.89, 0.37, 3.72], [0.36, 8.81, 10.14], [7.67, 5.3, 7.97], [1.91, 3.04, 8.83], [3.62, 0.91, 4.31], [2.61, 1.45, 1.58], [5.75, 6.16, 6.18], [7.24, 10.62, 5.84], [0.83, 2.6, 5.22], [1.68, 0.3, 10.08], [4.52, 8.74, 4.45], [7.35, 8.09, 7.09], [1.35, 3.83, 0.79], [6.02, 7.22, 9.59], [3.2, 10.06, 2.09], [3.0, 6.15, 5.05], [5.49, 1.56, 6.72], [10.12, 3.27, 7.57], [4.31, 5.38, 2.93], [5.58, 10.64, 10.49], [10.09, 5.94, 4.77], [0.68, 6.4, 1.38], [7.7, 8.91, 10.56], [4.49, 3.7, 10.46], [9.65, 4.55, 0.41], [8.87, 10.25, 8.09], [9.82, 9.16, 5.9], [7.01, 4.42, 3.07], [4.03, 1.43, 9.28], [2.99, 6.17, 10.63], [9.84, 2.21, 1.96], [4.45, 4.04, 5.32], [9.02, 1.15, 4.2], [3.45, 8.74, 10.73], [2.11, 3.99, 3.25], [2.51, 7.53, 2.75], [5.95, 5.53, 0.63], [2.87, 2.32, 6.65]], "Si": [[0.19, 0.52, 0.14], [1.7, 0.15, 2.24], [2.14, 7.5, 7.58], [8.84, 8.57, 2.94], [8.34, 9.48, 6.64], [3.25, 9.77, 6.92], [0.25, 5.93, 8.07], [6.57, 2.12, 2.1], [7.42, 6.4, 6.62], [4.48, 2.96, 6.65], [2.63, 3.12, 1.77], [3.35, 4.67, 4.22], [3.59, 8.43, 1.7], [7.58, 3.0, 9.38], [7.18, 1.19, 7.02], [10.58, 3.77, 1.69], [6.39, 8.53, 8.52]], "W": [[8.57, 3.05, 3.43], [2.33, 1.09, 8.21], [3.64, 0.1, 0.13], [7.63, 4.41, 0.98], [8.37, 5.93, 3.59], [6.25, 8.26, 3.54], [8.49, 1.65, 0.47], [5.1, 8.16, 6.36], [2.53, 5.68, 1.69], [2.6, 8.2, 4.89], [4.54, 0.97, 2.6], [0.51, 7.07, 3.27], [6.01, 4.91, 9.4], [1.1, 6.19, 5.8], [7.42, 10.65, 9.46], [0.21, 9.36, 4.36], [5.05, 0.03, 8.33], [0.29, 3.89, 9.64], [6.89, 10.14, 1.36], [9.06, 5.51, 9.44], [2.07, 0.87, 5.39], [2.06, 9.24, 9.3], [7.24, 0.36, 3.76], [6.9, 7.33, 0.77], [3.11, 4.61, 9.32], [1.27, 3.69, 6.98], [4.0, 7.22, 9.26], [0.74, 9.68, 6.87], [9.95, 0.13, 2.34], [5.6, 2.01, 10.53], [3.85, 5.74, 6.9], [0.16, 4.21, 4.09], [9.32, 4.88, 6.43], [9.52, 8.9, 0.44], [9.46, 6.47, 1.25], [5.92, 5.77, 4.26], [9.73, 2.3, 5.74], [5.12, 10.58, 5.28], [4.95, 4.03, 1.66], [9.33, 1.43, 8.43], [0.95, 6.86, 10.23]]}}, "density": {"method": "The volume that VASP's r²SCAN gave after the learned potential's quench.", "known_error": "Against 31 measured amorphous metals it was 3% high on average, and its root-mean-square error in a change was 9%.", "g_per_cm3": 11.4}, "resistivity": {"method": "Calculated by the Kubo–Greenwood formula, in r²SCAN without spin, by our plane-wave PAW DFT code, at 500 eV on a shifted 3×3×3 mesh. The formula's delta function is broadened to a half-width of 0.1 eV at 1/e of its height. The conductivity is averaged over the axes. The structure is VASP's relaxed one, with no thermal motion, so the temperature enters only by the Fermi function. Spin–orbit coupling, localisation beyond the cell, and a real sample's impurities, voids and surfaces are left out.", "known_error": "Our check covered only alloys that are at least half metal, which this isn't. One paper's six films of Ta, W or Mo, with over half Si and N, came out at 0.4 to 1.1 of their measured values.", "cautions": ["Some of these results are doubtful; see the notes after them."], "at_300_k_microohm_cm": 720.0, "at_other_broadenings_microohm_cm": {"0.05 eV": 1240.0, "0.2 eV": 500.0, "0.4 eV": 392.0}, "notes_on_the_results": {"cautions": ["In this cell, the program found no broadening at which the conductivity is level at 300 K.", "Halving or doubling the broadening changes it by over a fifth, so it isn't converged."]}}, "density_of_states": {"method": "Our sums over the same levels, in r²SCAN without spin, by our plane-wave PAW DFT code, each broadened by exp(−x²/s²) with s = 0.15 eV, and counting both spins.", "known_error": "It wasn't checked against measurements. A measured Sommerfeld coefficient is larger than the bare one, by the electrons' coupling to vibrations and spins.", "at_the_fermi_level_per_ev_and_atom": 0.24}, "run_times": ["r²SCAN ground state and Kubo–Greenwood sums in our DFT code (100 atoms): 153 s on 16 vCPUs (AMD EPYC)."]}